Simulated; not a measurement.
{"series": "The slip by 1/2[1 1 -1] on (1 1 2) in B2 crystals", "what_changes": "the crystal", "about": "These values are gathered from the members' own records, and the series may have further members that aren't given here. A pair of members is compared in the methods that have both. The methods disagree on it if two put it in opposite orders, each by more than any stated margin, and it's otherwise too close to tell if one is within that margin. Signs are counted likewise. A percentage is null where the mean size is within the margin. Agreement between methods doesn't show that they're right.", "quantities": [{"quantity": "the highest energy on the straight path, in mJ/m²", "methods_and_checks": [{"for": ["FeAl", "CoAl", "NiAl", "NiGa", "CuBe", "CuZn", "CuPd", "RuAl", "RuSi", "RuTi", "RuGa", "RhAl", "IrAl"], "about": "r²SCAN relaxed a member in the DFT code, with plane waves and PAW, and any other functional is a single point on that structure, scaled to its own volume but for HSE06 and TASK. The energy of slip hasn't been checked against measurements."}, {"for": ["CoFe"], "about": "The energy of slip hasn't been checked against measurements."}], "members": [{"member": "FeAl", "r2SCAN": 1195.0, "PBEsol": 1176.0, "RPBE": 1051.0, "LDA": 1228.0}, {"member": "CoAl", "r2SCAN": 1667.0, "PBEsol": 1433.0, "RPBE": 1281.0, "LDA": 1488.0}, {"member": "CoFe"}, {"member": "NiAl", "r2SCAN": 985.0, "PBEsol": 921.0, "RPBE": 807.0, "LDA": 959.0}, {"member": "NiGa", "note": "The straight path is highest at its end, so no barrier holds the fault there. Before that it peaks near 0.5 of the vector, at about 561 mJ/m² in r²SCAN, and dips.", "r2SCAN": 725.0, "PBEsol": 690.0, "RPBE": 567.0, "LDA": 735.0}, {"member": "CuBe", "r2SCAN": 846.0, "PBEsol": 826.0, "RPBE": 733.0, "LDA": 861.0}, {"member": "CuZn", "r2SCAN": 478.0, "PBEsol": 460.0, "RPBE": 366.0, "LDA": 477.0}, {"member": "CuPd", "r2SCAN": 495.0, "PBEsol": 534.0, "RPBE": 424.0, "LDA": 557.0}, {"member": "RuAl", "r2SCAN": 1309.0, "PBEsol": 1264.0, "RPBE": 1140.0, "LDA": 1303.0}, {"member": "RuSi", "note": "The straight path is highest at its end, so no barrier holds the fault there. Before that it peaks near 0.5 of the vector, at about 1121 mJ/m² in r²SCAN, and dips.", "r2SCAN": 1884.0, "PBEsol": 1862.0, "RPBE": 1666.0, "LDA": 1908.0}, {"member": "RuTi", "r2SCAN": 1790.0, "PBEsol": 1708.0, "RPBE": 1537.0, "LDA": 1728.0}, {"member": "RuGa", "r2SCAN": 928.0, "PBEsol": 902.0, "RPBE": 789.0, "LDA": 949.0}, {"member": "RhAl", "r2SCAN": 1567.0, "PBEsol": 1514.0, "RPBE": 1356.0, "LDA": 1570.0}, {"member": "IrAl", "r2SCAN": 1685.0, "PBEsol": 1580.0, "RPBE": 1446.0, "LDA": 1624.0}]}]}